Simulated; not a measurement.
{"series": "dissociative adsorption, as the site's atoms change (reaction: SiH₃Cl(g) → SiH₃* + Cl*; crystal: Si; face: (001)-2×1; cover of the other sites: H; site: the two atoms of one dimer)", "what_changes": "the site's atoms", "about": "These values are gathered from the members' own records, and the series may have further members that aren't given here. A pair of members is compared in the methods that have both. The methods disagree on it if two put it in opposite orders, each by more than any stated margin, and it's otherwise too close to tell if one is within that margin. Signs are counted likewise. A percentage is null where the mean size is within the margin. Agreement between methods doesn't show that they're right.", "quantities": [{"quantity": "the barrier from the lowest earlier minimum on the surface to the saddle, in eV", "methods_and_checks": [{"for": ["at the two atoms of one dimer (bare Ge and bare Ge)"], "about": "Plane-wave PAW DFT on slabs in the DFT code, with no zero-point terms. A learned potential proposed the structures, r²SCAN+rVV10 converged them, and any other method is a single point on those. This sort of step missed our check against measurements. Against 3 measured activation energies of hydrides' and HCl's sticking on Si(001) and Ge(001), with zero-point terms added and the lowest of our mechanisms for each, r²SCAN+rVV10 was off by 0.33 eV on average (98% of their mean size), and too low in each. On the same structures the error was 0.26 eV (77%) in HSE06-D3(BJ), 0.21 eV (62%) in rev-vdW-DF2, 0.19 eV (57%) in RPBE. An apparent activation energy of sticking is only a rough measure of the saddle's energy from the gas. RPBE has no dispersion term, so can put a state that dispersion binds, as it does a large adsorbed molecule, far too high. The methods' agreement is therefore also counted without it."}, {"for": ["at the two atoms of one dimer (bare Si and bare Ge)", "at the two atoms of one dimer (bare Si and bare Si)"], "about": "Plane-wave PAW DFT on slabs in the DFT code, with no zero-point terms. A learned potential proposed the structures, r²SCAN+rVV10 converged them, and any other method is a single point on those. This sort of step missed our check against measurements. Against 3 measured activation energies of hydrides' and HCl's sticking on Si(001) and Ge(001), with zero-point terms added and the lowest of our mechanisms for each, r²SCAN+rVV10 was off by 0.33 eV on average (98% of their mean size), and too low in each. On the same structures the error was 0.26 eV (77%) in HSE06-D3(BJ), 0.21 eV (62%) in rev-vdW-DF2, 0.19 eV (57%) in RPBE. An apparent activation energy of sticking is only a rough measure of the saddle's energy from the gas. RPBE has no dispersion term, so can put a state that dispersion binds, as it does a large adsorbed molecule, far too high. The methods' agreement is therefore also counted without it. A value “on a cluster” is a hybrid's on the slab, corrected to the named method on a cluster that is cut from it, and so isn't independent of that hybrid's."}], "members": [{"member": "at the two atoms of one dimer (bare Ge and bare Ge)", "r²SCAN+rVV10": 0.37, "HSE06-D3(BJ)": 0.38, "rev-vdW-DF2": 0.44, "RPBE": 0.48, "ωB97M-V": 0.51}, {"member": "at the two atoms of one dimer (bare Si and bare Ge)", "r²SCAN+rVV10": 0.19, "CCSD(T) on a cluster": 0.29, "HSE06-D3(BJ)": 0.19, "rev-vdW-DF2": 0.26, "RPBE": 0.27, "ωB97M-V": 0.3}, {"member": "at the two atoms of one dimer (bare Si and bare Si)", "r²SCAN+rVV10": 0.17, "CCSD(T) on a cluster": 0.32, "HSE06-D3(BJ)": 0.19, "rev-vdW-DF2": 0.21, "RPBE": 0.16, "ωB97M-V on a cluster": 0.31}], "agreement": {"margin": 0.03, "all methods but RPBE and CCSD(T) on a cluster and ωB97M-V on a cluster": {"on_each_member's_sign": {"agree": 3, "disagree": 0}, "on_each_pair's_order": {"agree": 2, "disagree": 0, "too_close_to_tell": 1}}, "all methods": {"on_each_member's_sign": {"agree": 3, "disagree": 0}, "on_each_pair's_order": {"agree": 2, "disagree": 0, "too_close_to_tell": 1}}, "HSE06-D3(BJ) against r²SCAN+rVV10": {"on_each_member's_sign": {"agree": 3, "disagree": 0}, "on_each_pair's_order": {"agree": 2, "disagree": 0, "too_close_to_tell": 1}, "mean_difference": 0.01, "mean_absolute_difference_as_percent_of_the_mean_size": 4.1, "mean_absolute_difference_in_changes_between_members_as_percent_of_their_mean_size": 10.0}, "rev-vdW-DF2 against r²SCAN+rVV10": {"on_each_member's_sign": {"agree": 3, "disagree": 0}, "on_each_pair's_order": {"agree": 2, "disagree": 0, "too_close_to_tell": 1}, "mean_difference": 0.06, "mean_absolute_difference_as_percent_of_the_mean_size": 24.7, "mean_absolute_difference_in_changes_between_members_as_percent_of_their_mean_size": 15.0}, "ωB97M-V against r²SCAN+rVV10": {"on_each_member's_sign": {"agree": 2, "disagree": 0}, "on_each_pair's_order": {"agree": 1, "disagree": 0}, "mean_difference": 0.125, "mean_absolute_difference_as_percent_of_the_mean_size": 44.6, "mean_absolute_difference_in_changes_between_members_as_percent_of_their_mean_size": 16.7}, "RPBE against r²SCAN+rVV10": {"on_each_member's_sign": {"agree": 3, "disagree": 0}, "on_each_pair's_order": {"agree": 2, "disagree": 0, "too_close_to_tell": 1}, "mean_difference": 0.06, "mean_absolute_difference_as_percent_of_the_mean_size": 27.4, "mean_absolute_difference_in_changes_between_members_as_percent_of_their_mean_size": 60.0}, "CCSD(T) on a cluster against r²SCAN+rVV10": {"on_each_member's_sign": {"agree": 2, "disagree": 0}, "on_each_pair's_order": {"agree": 0, "disagree": 0, "too_close_to_tell": 1}, "mean_difference": 0.125, "mean_absolute_difference_as_percent_of_the_mean_size": 69.4, "mean_absolute_difference_in_changes_between_members_as_percent_of_their_mean_size": null}}}, {"quantity": "the largest rise on the whole way from the reactants to the products, any desorption included, in eV", "methods_and_checks": [{"for": ["at the two atoms of one dimer (bare Ge and bare Ge)"], "about": "Plane-wave PAW DFT on slabs in the DFT code, with no zero-point terms. A learned potential proposed the structures, r²SCAN+rVV10 converged them, and any other method is a single point on those. This sort of step missed our check against measurements. Against 3 measured activation energies of hydrides' and HCl's sticking on Si(001) and Ge(001), with zero-point terms added and the lowest of our mechanisms for each, r²SCAN+rVV10 was off by 0.33 eV on average (98% of their mean size), and too low in each. On the same structures the error was 0.26 eV (77%) in HSE06-D3(BJ), 0.21 eV (62%) in rev-vdW-DF2, 0.19 eV (57%) in RPBE. An apparent activation energy of sticking is only a rough measure of the saddle's energy from the gas. RPBE has no dispersion term, so can put a state that dispersion binds, as it does a large adsorbed molecule, far too high. The methods' agreement is therefore also counted without it."}, {"for": ["at the two atoms of one dimer (bare Si and bare Ge)", "at the two atoms of one dimer (bare Si and bare Si)"], "about": "Plane-wave PAW DFT on slabs in the DFT code, with no zero-point terms. A learned potential proposed the structures, r²SCAN+rVV10 converged them, and any other method is a single point on those. This sort of step missed our check against measurements. Against 3 measured activation energies of hydrides' and HCl's sticking on Si(001) and Ge(001), with zero-point terms added and the lowest of our mechanisms for each, r²SCAN+rVV10 was off by 0.33 eV on average (98% of their mean size), and too low in each. On the same structures the error was 0.26 eV (77%) in HSE06-D3(BJ), 0.21 eV (62%) in rev-vdW-DF2, 0.19 eV (57%) in RPBE. An apparent activation energy of sticking is only a rough measure of the saddle's energy from the gas. RPBE has no dispersion term, so can put a state that dispersion binds, as it does a large adsorbed molecule, far too high. The methods' agreement is therefore also counted without it. A value “on a cluster” is a hybrid's on the slab, corrected to the named method on a cluster that is cut from it, and so isn't independent of that hybrid's."}], "members": [{"member": "at the two atoms of one dimer (bare Ge and bare Ge)", "r²SCAN+rVV10": 0.37, "HSE06-D3(BJ)": 0.38, "rev-vdW-DF2": 0.44, "RPBE": 0.54, "ωB97M-V": 0.51}, {"member": "at the two atoms of one dimer (bare Si and bare Ge)", "r²SCAN+rVV10": 0.19, "CCSD(T) on a cluster": 0.29, "HSE06-D3(BJ)": 0.19, "rev-vdW-DF2": 0.26, "RPBE": 0.34, "ωB97M-V": 0.3}, {"member": "at the two atoms of one dimer (bare Si and bare Si)", "r²SCAN+rVV10": 0.17, "CCSD(T) on a cluster": 0.32, "HSE06-D3(BJ)": 0.19, "rev-vdW-DF2": 0.21, "RPBE": 0.33, "ωB97M-V on a cluster": 0.31}], "agreement": {"margin": 0.03, "all methods but RPBE and CCSD(T) on a cluster and ωB97M-V on a cluster": {"on_each_member's_sign": {"agree": 3, "disagree": 0}, "on_each_pair's_order": {"agree": 2, "disagree": 0, "too_close_to_tell": 1}}, "all methods": {"on_each_member's_sign": {"agree": 3, "disagree": 0}, "on_each_pair's_order": {"agree": 2, "disagree": 0, "too_close_to_tell": 1}}, "HSE06-D3(BJ) against r²SCAN+rVV10": {"on_each_member's_sign": {"agree": 3, "disagree": 0}, "on_each_pair's_order": {"agree": 2, "disagree": 0, "too_close_to_tell": 1}, "mean_difference": 0.01, "mean_absolute_difference_as_percent_of_the_mean_size": 4.1, "mean_absolute_difference_in_changes_between_members_as_percent_of_their_mean_size": 10.0}, "rev-vdW-DF2 against r²SCAN+rVV10": {"on_each_member's_sign": {"agree": 3, "disagree": 0}, "on_each_pair's_order": {"agree": 2, "disagree": 0, "too_close_to_tell": 1}, "mean_difference": 0.06, "mean_absolute_difference_as_percent_of_the_mean_size": 24.7, "mean_absolute_difference_in_changes_between_members_as_percent_of_their_mean_size": 15.0}, "ωB97M-V against r²SCAN+rVV10": {"on_each_member's_sign": {"agree": 2, "disagree": 0}, "on_each_pair's_order": {"agree": 1, "disagree": 0}, "mean_difference": 0.125, "mean_absolute_difference_as_percent_of_the_mean_size": 44.6, "mean_absolute_difference_in_changes_between_members_as_percent_of_their_mean_size": 16.7}, "RPBE against r²SCAN+rVV10": {"on_each_member's_sign": {"agree": 3, "disagree": 0}, "on_each_pair's_order": {"agree": 2, "disagree": 0, "too_close_to_tell": 1}, "mean_difference": 0.16, "mean_absolute_difference_as_percent_of_the_mean_size": 65.8, "mean_absolute_difference_in_changes_between_members_as_percent_of_their_mean_size": 10.0}, "CCSD(T) on a cluster against r²SCAN+rVV10": {"on_each_member's_sign": {"agree": 2, "disagree": 0}, "on_each_pair's_order": {"agree": 0, "disagree": 0, "too_close_to_tell": 1}, "mean_difference": 0.125, "mean_absolute_difference_as_percent_of_the_mean_size": 69.4, "mean_absolute_difference_in_changes_between_members_as_percent_of_their_mean_size": null}}}, {"quantity": "the saddle's energy from the gas, in eV", "methods_and_checks": [{"for": ["at the two atoms of one dimer (bare Ge and bare Ge)"], "about": "Plane-wave PAW DFT on slabs in the DFT code, with no zero-point terms. A learned potential proposed the structures, r²SCAN+rVV10 converged them, and any other method is a single point on those. This sort of step missed our check against measurements. Against 3 measured activation energies of hydrides' and HCl's sticking on Si(001) and Ge(001), with zero-point terms added and the lowest of our mechanisms for each, r²SCAN+rVV10 was off by 0.33 eV on average (98% of their mean size), and too low in each. On the same structures the error was 0.26 eV (77%) in HSE06-D3(BJ), 0.21 eV (62%) in rev-vdW-DF2, 0.19 eV (57%) in RPBE. An apparent activation energy of sticking is only a rough measure of the saddle's energy from the gas. RPBE has no dispersion term, so can put a state that dispersion binds, as it does a large adsorbed molecule, far too high. The methods' agreement is therefore also counted without it."}, {"for": ["at the two atoms of one dimer (bare Si and bare Ge)", "at the two atoms of one dimer (bare Si and bare Si)"], "about": "Plane-wave PAW DFT on slabs in the DFT code, with no zero-point terms. A learned potential proposed the structures, r²SCAN+rVV10 converged them, and any other method is a single point on those. This sort of step missed our check against measurements. Against 3 measured activation energies of hydrides' and HCl's sticking on Si(001) and Ge(001), with zero-point terms added and the lowest of our mechanisms for each, r²SCAN+rVV10 was off by 0.33 eV on average (98% of their mean size), and too low in each. On the same structures the error was 0.26 eV (77%) in HSE06-D3(BJ), 0.21 eV (62%) in rev-vdW-DF2, 0.19 eV (57%) in RPBE. An apparent activation energy of sticking is only a rough measure of the saddle's energy from the gas. RPBE has no dispersion term, so can put a state that dispersion binds, as it does a large adsorbed molecule, far too high. The methods' agreement is therefore also counted without it. A value “on a cluster” is a hybrid's on the slab, corrected to the named method on a cluster that is cut from it, and so isn't independent of that hybrid's."}], "members": [{"member": "at the two atoms of one dimer (bare Ge and bare Ge)", "r²SCAN+rVV10": -0.05, "HSE06-D3(BJ)": -0.14, "rev-vdW-DF2": 0.04, "RPBE": 0.54, "ωB97M-V": -0.02}, {"member": "at the two atoms of one dimer (bare Si and bare Ge)", "r²SCAN+rVV10": -0.23, "CCSD(T) on a cluster": -0.17, "HSE06-D3(BJ)": -0.34, "rev-vdW-DF2": -0.16, "RPBE": 0.34, "ωB97M-V": -0.26}, {"member": "at the two atoms of one dimer (bare Si and bare Si)", "r²SCAN+rVV10": -0.26, "CCSD(T) on a cluster": -0.16, "HSE06-D3(BJ)": -0.42, "rev-vdW-DF2": -0.24, "RPBE": 0.25, "ωB97M-V on a cluster": -0.31}], "agreement": {"margin": 0.03, "all methods but RPBE and CCSD(T) on a cluster and ωB97M-V on a cluster": {"on_each_member's_sign": {"agree": 2, "disagree": 1}, "on_each_pair's_order": {"agree": 2, "disagree": 0, "too_close_to_tell": 1}}, "all methods": {"on_each_member's_sign": {"agree": 0, "disagree": 3}, "on_each_pair's_order": {"agree": 2, "disagree": 0, "too_close_to_tell": 1}}, "HSE06-D3(BJ) against r²SCAN+rVV10": {"on_each_member's_sign": {"agree": 3, "disagree": 0}, "on_each_pair's_order": {"agree": 2, "disagree": 0, "too_close_to_tell": 1}, "mean_difference": -0.12, "mean_absolute_difference_as_percent_of_the_mean_size": 66.7, "mean_absolute_difference_in_changes_between_members_as_percent_of_their_mean_size": 33.3}, "rev-vdW-DF2 against r²SCAN+rVV10": {"on_each_member's_sign": {"agree": 2, "disagree": 1}, "on_each_pair's_order": {"agree": 2, "disagree": 0, "too_close_to_tell": 1}, "mean_difference": 0.06, "mean_absolute_difference_as_percent_of_the_mean_size": 33.3, "mean_absolute_difference_in_changes_between_members_as_percent_of_their_mean_size": 33.3}, "ωB97M-V against r²SCAN+rVV10": {"on_each_member's_sign": {"agree": 1, "disagree": 0, "too_close_to_tell": 1}, "on_each_pair's_order": {"agree": 1, "disagree": 0}, "mean_difference": 0.0, "mean_absolute_difference_as_percent_of_the_mean_size": 21.4, "mean_absolute_difference_in_changes_between_members_as_percent_of_their_mean_size": 33.3}, "RPBE against r²SCAN+rVV10": {"on_each_member's_sign": {"agree": 0, "disagree": 3}, "on_each_pair's_order": {"agree": 2, "disagree": 0, "too_close_to_tell": 1}, "mean_difference": 0.557, "mean_absolute_difference_as_percent_of_the_mean_size": 309.3, "mean_absolute_difference_in_changes_between_members_as_percent_of_their_mean_size": 38.1}, "CCSD(T) on a cluster against r²SCAN+rVV10": {"on_each_member's_sign": {"agree": 2, "disagree": 0}, "on_each_pair's_order": {"agree": 0, "disagree": 0, "too_close_to_tell": 1}, "mean_difference": 0.08, "mean_absolute_difference_as_percent_of_the_mean_size": 32.7, "mean_absolute_difference_in_changes_between_members_as_percent_of_their_mean_size": null}}}, {"quantity": "the adsorption energy, in eV", "methods_and_checks": [{"for": ["at the two atoms of one dimer (bare Ge and bare Ge)"], "about": "Plane-wave PAW DFT on slabs in the DFT code, with no zero-point terms. A learned potential proposed the structures, r²SCAN+rVV10 converged them, and any other method is a single point on those. This sort of step missed our check against measurements. Against 3 measured activation energies of hydrides' and HCl's sticking on Si(001) and Ge(001), with zero-point terms added and the lowest of our mechanisms for each, r²SCAN+rVV10 was off by 0.33 eV on average (98% of their mean size), and too low in each. On the same structures the error was 0.26 eV (77%) in HSE06-D3(BJ), 0.21 eV (62%) in rev-vdW-DF2, 0.19 eV (57%) in RPBE. An apparent activation energy of sticking is only a rough measure of the saddle's energy from the gas. RPBE has no dispersion term, so can put a state that dispersion binds, as it does a large adsorbed molecule, far too high. The methods' agreement is therefore also counted without it."}, {"for": ["at the two atoms of one dimer (bare Si and bare Ge)", "at the two atoms of one dimer (bare Si and bare Si)"], "about": "Plane-wave PAW DFT on slabs in the DFT code, with no zero-point terms. A learned potential proposed the structures, r²SCAN+rVV10 converged them, and any other method is a single point on those. This sort of step missed our check against measurements. Against 3 measured activation energies of hydrides' and HCl's sticking on Si(001) and Ge(001), with zero-point terms added and the lowest of our mechanisms for each, r²SCAN+rVV10 was off by 0.33 eV on average (98% of their mean size), and too low in each. On the same structures the error was 0.26 eV (77%) in HSE06-D3(BJ), 0.21 eV (62%) in rev-vdW-DF2, 0.19 eV (57%) in RPBE. An apparent activation energy of sticking is only a rough measure of the saddle's energy from the gas. RPBE has no dispersion term, so can put a state that dispersion binds, as it does a large adsorbed molecule, far too high. The methods' agreement is therefore also counted without it. A value “on a cluster” is a hybrid's on the slab, corrected to the named method on a cluster that is cut from it, and so isn't independent of that hybrid's."}], "members": [{"member": "at the two atoms of one dimer (bare Ge and bare Ge)", "r²SCAN+rVV10": -0.42, "HSE06-D3(BJ)": -0.52, "rev-vdW-DF2": -0.4, "RPBE": 0.05, "ωB97M-V": -0.53}, {"member": "at the two atoms of one dimer (bare Si and bare Ge)", "r²SCAN+rVV10": -0.43, "CCSD(T) on a cluster": -0.46, "HSE06-D3(BJ)": -0.53, "rev-vdW-DF2": -0.42, "RPBE": 0.07, "ωB97M-V": -0.56}, {"member": "at the two atoms of one dimer (bare Si and bare Si)", "r²SCAN+rVV10": -0.43, "CCSD(T) on a cluster": -0.48, "HSE06-D3(BJ)": -0.61, "rev-vdW-DF2": -0.44, "RPBE": 0.33, "ωB97M-V on a cluster": -0.62}], "agreement": {"margin": 0.03, "all methods but RPBE and CCSD(T) on a cluster and ωB97M-V on a cluster": {"on_each_member's_sign": {"agree": 3, "disagree": 0}, "on_each_pair's_order": {"agree": 0, "disagree": 0, "too_close_to_tell": 3}}, "all methods": {"on_each_member's_sign": {"agree": 0, "disagree": 3}, "on_each_pair's_order": {"agree": 0, "disagree": 2, "too_close_to_tell": 1}}, "HSE06-D3(BJ) against r²SCAN+rVV10": {"on_each_member's_sign": {"agree": 3, "disagree": 0}, "on_each_pair's_order": {"agree": 0, "disagree": 0, "too_close_to_tell": 3}, "mean_difference": -0.127, "mean_absolute_difference_as_percent_of_the_mean_size": 29.7, "mean_absolute_difference_in_changes_between_members_as_percent_of_their_mean_size": null}, "rev-vdW-DF2 against r²SCAN+rVV10": {"on_each_member's_sign": {"agree": 3, "disagree": 0}, "on_each_pair's_order": {"agree": 0, "disagree": 0, "too_close_to_tell": 3}, "mean_difference": 0.00667, "mean_absolute_difference_as_percent_of_the_mean_size": 3.1, "mean_absolute_difference_in_changes_between_members_as_percent_of_their_mean_size": null}, "ωB97M-V against r²SCAN+rVV10": {"on_each_member's_sign": {"agree": 2, "disagree": 0}, "on_each_pair's_order": {"agree": 0, "disagree": 0, "too_close_to_tell": 1}, "mean_difference": -0.12, "mean_absolute_difference_as_percent_of_the_mean_size": 28.2, "mean_absolute_difference_in_changes_between_members_as_percent_of_their_mean_size": null}, "RPBE against r²SCAN+rVV10": {"on_each_member's_sign": {"agree": 0, "disagree": 3}, "on_each_pair's_order": {"agree": 0, "disagree": 0, "too_close_to_tell": 3}, "mean_difference": 0.577, "mean_absolute_difference_as_percent_of_the_mean_size": 135.2, "mean_absolute_difference_in_changes_between_members_as_percent_of_their_mean_size": null}, "CCSD(T) on a cluster against r²SCAN+rVV10": {"on_each_member's_sign": {"agree": 2, "disagree": 0}, "on_each_pair's_order": {"agree": 0, "disagree": 0, "too_close_to_tell": 1}, "mean_difference": -0.04, "mean_absolute_difference_as_percent_of_the_mean_size": 9.3, "mean_absolute_difference_in_changes_between_members_as_percent_of_their_mean_size": null}}}, {"quantity": "the reaction energy, in eV", "methods_and_checks": [{"for": ["at the two atoms of one dimer (bare Ge and bare Ge)"], "about": "Plane-wave PAW DFT on slabs in the DFT code, with no zero-point terms. A learned potential proposed the structures, r²SCAN+rVV10 converged them, and any other method is a single point on those. This sort of step missed our check against measurements. Against 3 measured activation energies of hydrides' and HCl's sticking on Si(001) and Ge(001), with zero-point terms added and the lowest of our mechanisms for each, r²SCAN+rVV10 was off by 0.33 eV on average (98% of their mean size), and too low in each. On the same structures the error was 0.26 eV (77%) in HSE06-D3(BJ), 0.21 eV (62%) in rev-vdW-DF2, 0.19 eV (57%) in RPBE. An apparent activation energy of sticking is only a rough measure of the saddle's energy from the gas. RPBE has no dispersion term, so can put a state that dispersion binds, as it does a large adsorbed molecule, far too high. The methods' agreement is therefore also counted without it."}, {"for": ["at the two atoms of one dimer (bare Si and bare Ge)", "at the two atoms of one dimer (bare Si and bare Si)"], "about": "Plane-wave PAW DFT on slabs in the DFT code, with no zero-point terms. A learned potential proposed the structures, r²SCAN+rVV10 converged them, and any other method is a single point on those. This sort of step missed our check against measurements. Against 3 measured activation energies of hydrides' and HCl's sticking on Si(001) and Ge(001), with zero-point terms added and the lowest of our mechanisms for each, r²SCAN+rVV10 was off by 0.33 eV on average (98% of their mean size), and too low in each. On the same structures the error was 0.26 eV (77%) in HSE06-D3(BJ), 0.21 eV (62%) in rev-vdW-DF2, 0.19 eV (57%) in RPBE. An apparent activation energy of sticking is only a rough measure of the saddle's energy from the gas. RPBE has no dispersion term, so can put a state that dispersion binds, as it does a large adsorbed molecule, far too high. The methods' agreement is therefore also counted without it. A value “on a cluster” is a hybrid's on the slab, corrected to the named method on a cluster that is cut from it, and so isn't independent of that hybrid's."}], "members": [{"member": "at the two atoms of one dimer (bare Ge and bare Ge)", "r²SCAN+rVV10": -1.72, "HSE06-D3(BJ)": -1.86, "rev-vdW-DF2": -1.47, "RPBE": -0.98, "ωB97M-V": -1.8}, {"member": "at the two atoms of one dimer (bare Si and bare Ge)", "r²SCAN+rVV10": -2.19, "CCSD(T) on a cluster": -2.25, "HSE06-D3(BJ)": -2.32, "rev-vdW-DF2": -1.95, "RPBE": -1.45, "ωB97M-V": -2.3}, {"member": "at the two atoms of one dimer (bare Si and bare Si)", "r²SCAN+rVV10": -2.47, "CCSD(T) on a cluster": -2.46, "HSE06-D3(BJ)": -2.61, "rev-vdW-DF2": -2.3, "RPBE": -1.81, "ωB97M-V on a cluster": -2.53}], "agreement": {"margin": 0.03, "all methods but RPBE and CCSD(T) on a cluster and ωB97M-V on a cluster": {"on_each_member's_sign": {"agree": 3, "disagree": 0}, "on_each_pair's_order": {"agree": 3, "disagree": 0}}, "all methods": {"on_each_member's_sign": {"agree": 3, "disagree": 0}, "on_each_pair's_order": {"agree": 3, "disagree": 0}}, "HSE06-D3(BJ) against r²SCAN+rVV10": {"on_each_member's_sign": {"agree": 3, "disagree": 0}, "on_each_pair's_order": {"agree": 3, "disagree": 0}, "mean_difference": -0.137, "mean_absolute_difference_as_percent_of_the_mean_size": 6.4, "mean_absolute_difference_in_changes_between_members_as_percent_of_their_mean_size": 1.3}, "rev-vdW-DF2 against r²SCAN+rVV10": {"on_each_member's_sign": {"agree": 3, "disagree": 0}, "on_each_pair's_order": {"agree": 3, "disagree": 0}, "mean_difference": 0.22, "mean_absolute_difference_as_percent_of_the_mean_size": 10.3, "mean_absolute_difference_in_changes_between_members_as_percent_of_their_mean_size": 10.7}, "ωB97M-V against r²SCAN+rVV10": {"on_each_member's_sign": {"agree": 2, "disagree": 0}, "on_each_pair's_order": {"agree": 1, "disagree": 0}, "mean_difference": -0.095, "mean_absolute_difference_as_percent_of_the_mean_size": 4.9, "mean_absolute_difference_in_changes_between_members_as_percent_of_their_mean_size": 6.4}, "RPBE against r²SCAN+rVV10": {"on_each_member's_sign": {"agree": 3, "disagree": 0}, "on_each_pair's_order": {"agree": 3, "disagree": 0}, "mean_difference": 0.713, "mean_absolute_difference_as_percent_of_the_mean_size": 33.5, "mean_absolute_difference_in_changes_between_members_as_percent_of_their_mean_size": 10.7}, "CCSD(T) on a cluster against r²SCAN+rVV10": {"on_each_member's_sign": {"agree": 2, "disagree": 0}, "on_each_pair's_order": {"agree": 1, "disagree": 0}, "mean_difference": -0.025, "mean_absolute_difference_as_percent_of_the_mean_size": 1.5, "mean_absolute_difference_in_changes_between_members_as_percent_of_their_mean_size": 25.0}}}]}